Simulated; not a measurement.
{"formula": "UH2Br", "space_group": "R-3m", "property": "magnetic ordering temperature, exchange couplings and magnons", "method": {"name": "r²SCAN+rVV10 fit to collinear orders' energies, with a classical Monte Carlo", "program": "The DFT code and UppASD 6.0.2", "known_error": "Our tests had too few crystals with such spins to give its error."}, "notes": ["These values belong to the calculated collinear order, which may well not be the real one, and another order would have others.", "The couplings are from the energies of collinear orders, with the relaxed crystal held. 16 runs were made, in cells of up to 32 atoms. The k-meshes have 42 to 169 points.", "The Curie–Weiss temperature is much rougher than an ordering temperature, and can have the wrong sign where couplings compete.", "With the same couplings, quantum spins S would have mean-field and Curie–Weiss temperatures (S + 1)/S times as large as these classical ones.", "The remaining notes are on the crystal's structure and ground state.", "A partly filled 5f shell has several states in r²SCAN, and a calculation can end in one that is up to 0.1 eV per atom above the lowest, with another gap and another ranking of the magnetic orders.", "The ground state's moments on uranium are the spins alone, without the orbital moments that spin–orbit coupling brings. The real moments on uranium, and their order, may be quite different, or they may vanish.", "r²SCAN puts the filled 5f levels of uranium too high and the empty ones too low, so the real gap may be much wider than r²SCAN's.", "r²SCAN+rVV10 can choose the wrong magnetic order, or give one to a crystal that really has none."], "caution": "Some of these results are doubtful; see the notes after them.", "values": {"neel_temperature_K": null}, "structure": {"cell": {"a": 3.862, "c": 31.249}, "sites": [["U", "6c", 0, 0, 0.1148], ["H", "6c", 0, 0, 0.1879], ["H", "6c", 0, 0, 0.4533], ["Br", "6c", 0, 0, 0.2833]], "relaxed_in": "r²SCAN+rVV10", "starting_structure": "a calculated one from the Open Quantum Materials Database"}, "ground_state": {"method": "r²SCAN+rVV10", "program": "dft", "energy_above_hull_meV_per_atom": 6, "magnetic_order": "antiferromagnetic"}, "notes_on_the_results": {"notes": ["Because of the f moments of U, none of the figures below is given as a value.", "They are fitted to E = −Σ J e·e over pairs of unit vectors, so a positive J favours parallel spins. There are 7 couplings, out to 7.7 Å, which take in those of longer bonds. Of the couplings, 3 are too small to tell from none, and taken as none. The fit misses the energies by 1.1 meV per spin, where those energies span 27 meV per spin. So large a misfit could hide weak couplings that matter, so the results are rough. The spins are U 3.0 μB, by the orders' net moments. Spin–orbit coupling is left out, and the functional describes the f moments of U badly, so what follows may be far from the truth.", "The chief couplings in meV, each with the first atom's number of such neighbours and how their spins lie: U–U +2.67 (6 at 3.86 Å, parallel), −2.13 (3 at 3.94 Å, opposed), −4.57 (3 at 5.51 Å, opposed), −1.13 (6 at 7.72 Å, parallel).", "All of one atom's couplings add up to: U +29.3 meV. In such a sum each counts as positive where it favours this order. In the model, parallel spins lie 20 meV per spin above this order, with the structure held.", "In the model this order is stable against every small turn, so no spiral, canting or other order lies lower.", "In a classical Monte Carlo (UppASD) it orders at 50 K, against 114 K in mean field. In one direction its order has next to no stiffness, since its layers or chains are hardly coupled or since couplings cancel, and a lone layer or chain of such spins never quite orders. So the Monte Carlo's figure is only an estimate: the temperature at which the order spreads across the finite sample that was simulated, or across one of its layers. Whether and where the real crystal orders would depend on its anisotropy and on quantum fluctuations, which are left out. The Curie–Weiss temperature is −42 K for these classical spins.", "Magnons, by UppASD's linear spin-wave theory without anisotropy: their band is 27 meV wide, and long waves travel at 3.8 km/s in the fastest direction. The long waves' speed in the slowest direction couldn't be settled. But the long waves depend too much on distant couplings for that to be given as a value."]}, "run_times": {"this_property": ["r²SCAN+rVV10 single point, 2 runs (8 atoms, 169 k-points, spin-polarised): 47 to 59 s each on 4 vCPUs (Intel Xeon).", "r²SCAN+rVV10 single point, 14 runs (spin-polarised): from 27 s (16 atoms, 100 k-points) to 2.8 min (32 atoms, 42 k-points) on 16 vCPUs (Intel Xeon), summing to 18 min.", "UppASD, classical Heisenberg Monte Carlo temperature scan with the model's ground state and spin waves (2 spins and 18 couplings per cell, supercells of some thousands of spins): 36 s on 16 vCPUs (AMD EPYC).", "Together these used 5.1 vCPU-hours."]}}